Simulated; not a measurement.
{"formula": "CaScAuZn", "space_group": "P4mm", "property": "relaxed structure and formation energy", "method": {"name": "r²SCAN", "program": "our DFT code", "known_error": "On alloys and other crystals with few anions or none in our tests, it missed measured formation enthalpies by 0.05 eV per atom and volumes by 1.5% on average. Its competing phases and elements may have used any of our builds. Put on one zero, their energies agreed within 0.13 meV per atom in nine of ten, but about one magnetic run in fifty ended in another state."}, "notes": ["A learned potential took the relaxation's first steps, and DFT finished it. No distortion of lower symmetry was looked for, except any that an order of spins or orbitals brings, so the crystal may be unstable against one.", "The values with spin–orbit coupling rest on a further run, with no atom moved. All the others leave it out. In our tests on six compounds, our DFT code and VASP differed by 0.01 eV per atom on average in the coupling's effect on the formation energy.", "The hull is built from a list of measured and predicted phases of these elements, in the same method. Most of those were relaxed by a learned potential and then loosely by DFT, which in a few left the potential's cell as it was.", "In our tests the cohesive energies of 22 transition metals missed by 0.4 eV per atom on average, and a compound carries its elements' errors in proportion.", "The states at the Fermi level are averaged over about 0.1 eV.", "Our list of phases has no other structure of this formula, so none was compared."], "values": {"formation_energy_eV_per_atom": -0.585, "energy_above_hull_meV_per_atom": 46, "cohesive_energy_eV_per_atom": 3.34, "band_gap_eV": 0.0, "states_at_fermi_level_per_eV_per_atom": 0.57, "unenhanced_sommerfeld_coefficient_mJ_per_K2_per_mol_of_atoms": 1.34, "density_g_per_cm3": 6.78, "volume_Å3_per_atom": 21.28, "magnetic_order": "none", "formation_energy_with_spin_orbit_eV_per_atom": -0.602, "band_gap_with_spin_orbit_eV": 0.0, "states_at_fermi_level_with_spin_orbit_per_eV_per_atom": 0.59, "dimensions_of_bonding": 3, "is_polar": true, "nearest_neighbours_Å": {"Sc–Au": 2.85, "Sc–Zn": 2.88, "Ca–Zn": 3.2}, "neighbours": {"Ca": "4 Zn at 3.20 Å, 4 Au at 3.20 Å, 4 Ca at 3.48 Å and 2 Sc at 3.49 and 3.55 Å", "Sc": "4 Au at 2.85 Å, 4 Zn at 2.88 Å, 4 Sc at 3.48 Å and 2 Ca at 3.49 and 3.55 Å", "Au": "4 Sc at 2.85 Å, 1 Zn at 2.95 Å, 4 Ca at 3.20 Å and 4 Au at 3.48 Å", "Zn": "4 Sc at 2.88 Å, 1 Au at 2.95 Å and 4 Ca at 3.20 Å"}, "shortest_distances_of_other_pairs_Å": {"Zn–Zn": 3.48}, "lowest_mixture_of_other_formulas": [{"formula": "Ca5Au4", "space_group": "P2_1/c", "share_of_atoms": 0.45, "formation_energy_eV_per_atom": -0.795, "structure_is_from": "the Materials Project"}, {"formula": "Sc6AuZn5", "space_group": "Cmmm", "share_of_atoms": 0.3, "formation_energy_eV_per_atom": -0.489, "structure_is_from": "Alexandria"}, {"formula": "ScZn2", "space_group": "P6/mmm", "share_of_atoms": 0.15, "formation_energy_eV_per_atom": -0.407, "structure_is_by_analogy": true}, {"formula": "Sc2AuZn", "space_group": "P4/mmm", "share_of_atoms": 0.1, "formation_energy_eV_per_atom": -0.651, "structure_is_from": "OQMD"}], "energy_above_that_mixture_meV_per_atom": 46}, "structure": {"cell": {"a": 3.477, "c": 7.04}, "sites": [["Ca", "1a", 0, 0, 0], ["Sc", "1a", 0, 0, 0.5039], ["Au", "1b", 0.5, 0.5, 0.7095], ["Zn", "1b", 0.5, 0.5, 0.2903]], "relaxed_in": "r²SCAN", "before_relaxation": {"source": "a calculated one from the Alexandria database", "space_group": "P4mm", "cell": {"a": 3.508, "c": 7.049}, "sites": [["Ca", "1a", 0, 0, 0], ["Sc", "1a", 0, 0, 0.4994], ["Au", "1b", 0.5, 0.5, 0.7106], ["Zn", "1b", 0.5, 0.5, 0.2868]]}}, "notes_on_the_results": {"notes": ["The formation energy is relative to fcc Ca, hcp Sc (ferromagnetic in r²SCAN, unlike the real metal; the moments lower that metal by about 40 meV per Sc atom), fcc Au and hcp Zn.", "No lower state came from starting with parallel or opposed spins."]}, "run_times": {"relaxation_and_ground_state": ["The learned potential PET-MAD, first guess at the structure, which DFT may not use (4 atoms): 21 s on 4 vCPUs (Intel Xeon).", "Our DFT code, r²SCAN single point, 15 runs: from 5 s (4 atoms, 400 k-points, light settings) to 25 s (8 atoms, 192 k-points, spin-polarised, light settings) on 4 vCPUs (AMD EPYC), summing to 3.5 min.", "Our DFT code, r²SCAN relaxation (4 atoms, 432 k-points, 5 steps): 12 s on 4 vCPUs (AMD EPYC).", "Our DFT code, r²SCAN relaxation (4 atoms, 2,400 k-points, 5 steps): 14 s on 16 vCPUs (AMD EPYC).", "Our DFT code, r²SCAN single point with band energies (4 atoms, 512 k-points, bands at 228 k-points): 17 s on 4 vCPUs (AMD EPYC).", "Our DFT code, r²SCAN single point with density of states (4 atoms, 1,600 k-points): 18 s on 4 vCPUs (AMD EPYC).", "Our DFT code, r²SCAN+SOC single point with density of states (4 atoms, 1,600 k-points): 22 s on 16 vCPUs (AMD EPYC).", "Together these used 28 vCPU-minutes."]}}